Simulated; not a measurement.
{"material": "Mn₅Ge₃ on GaAs(110)", "family": "semiconductors under one contact", "design": {"semiconductor": "GaAs", "face": "(110)", "contact": "Mn5Ge3"}, "method": "Our DFT code. The contact is strained by up to 7% to fit the semiconductor's face, in up to eight orientations. For each, the learned potential PET-MAD searches where the two crystals end and how their outer atoms lie. Cells are ranked by its interface energy plus its energy for straining 1 nm of the contact. The lowest four, of those within 0.4 J/m² of the lowest, are relaxed in r²SCAN with PAW at 480 eV. Each alternates semiconductor and contact, with no vacuum and two interfaces, which are searched separately. Unless the face is polar, its barrier is the mean of the two. The electrostatic potential in the semiconductor's middle places the bulk's HSE06 band edges against r²SCAN's Fermi level, and the result is the mean over the cells. A cell's k-mesh is shifted to leave out the zone's centre and its other high-symmetry points, so that r²SCAN's narrow gap holds the Fermi level back less. VASP supplied the edges' small steps from the k-mesh to the true extrema, and the valence edge's rise by spin–orbit coupling.", "check_against_measurements": {"summary": "The calculated electron barriers were compared with 84 published values, for cleanly laid metals and a few silicides on 16 semiconductors, and their difference between two semiconductors under one contact was 0.42 eV off (root mean square), or 0.38 eV without two partly finished cases. Diamond, SiC, GaN and ZnO were then set aside, as their barriers had been 0.6 to 1.2 eV off in separate checks of changing the contact, and on the other eleven it was 0.30 eV off, against 0.58 eV for predicting none, with barriers that were 0.16 eV too low on average, and nearly 0.4 eV on ZnS, ZnTe and CdTe. The difference between two contacts on one III–V crystal was worse than predicting none, and so was that between two nitrides or other such compounds on Si or Ge. On Ge, counting a later comparison, six of the seven contacts that were calculated under 0.35 eV measure 0.49 to 0.60. The ordered alloys, InAs, GaSb, AlSb, AlP, BP, BAs, BeTe, CdSe, the polar faces of CdS, compound contacts on any of these but Si and Ge, hole barriers, interface energies and the effect of changing the face are unchecked.", "properties": {"electron barrier": {"bar": "missed, with an error in a change of 0.42 eV, against a bar of 0.40 and 1.50 for predicting no change, once two partly finished cases are counted", "least_change_taken_as_resolved": "0.45 eV"}}, "failed": {"a barrier's change between two contacts on one III–V crystal": "an error in a change of 0.22 eV, against a bar of 0.40 and 0.17 for predicting no change", "a barrier's change between two nitrides or other such compounds on Si or Ge": "an error in a change of 0.36 eV, against a bar of 0.40 and 0.26 for predicting no change"}}, "no_result": "1 of its 1 cells gave no result, as their electrons didn't reach self-consistency, their distances or energies were impossible, or their runs were lost.", "run_times": ["structure search with the learned potential PET-MAD (174 atoms): 547 s on 16 vCPUs (Intel Xeon)."]}